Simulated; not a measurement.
{"formula": "Ba2In17", "space_group": "R-3m", "property": "Bader charges", "method": {"name": "r²SCAN, with Bader's analysis of the density", "program": "our DFT code", "known_error": "In our tests on over 100 crystals, our DFT code's and VASP's mean charges of an element differed by 0.01 e in the median, and by about 0.3 e at most, in perchlorates, where our DFT code's match a calculation with all the electrons."}, "notes": ["Sites are numbered by element in the order of the structure's list, and are given only where an element's atoms differ by 0.05 e or more.", "A Bader charge is not an oxidation state: in a salt it's usually smaller, and in an alloy it also counts how the atoms share the space.", "Our own script averages the atoms' charges, and gives any maximum of the density on a bond between two like atoms of a non-metal or metalloid to those atoms.", "Electrons between the atoms, as in an electride, count as an atom's unless the density has a maximum there."], "structure": {"cell": {"a": 10.784, "c": 16.189}, "sites": [["Ba", "6c", 0, 0, 0.3361], ["In", "6c", 0, 0, 0.0989], ["In", "9d", 0.5, 0, 0.5], ["In", "18f", 0.292, 0, 0], ["In", "18h", 0.1617, 0.8383, 0.4784]], "relaxed_in": "r²SCAN", "starting_structure": "a calculated one from the Alexandria database"}, "values": {"mean_charges_e": {"Ba": 1.28, "In": -0.15}, "charges_of_unlike_sites_e": {"In1": -0.08, "In2": -0.13, "In3": -0.15, "In4": -0.18}, "mean_basin_volumes_Å3": {"Ba": 30.8, "In": 28.3}}, "ground_state": {"method": "r²SCAN", "program": "our DFT code", "energy_above_hull_meV_per_atom": 70, "magnetic_order": "none"}, "run_times": {"this_property": ["Our DFT code, r²SCAN single point with Bader charges (19 atoms, 175 k-points): 10 s on 16 vCPUs (AMD EPYC)."]}}